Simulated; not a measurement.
{"formula": "Eu5Sn3H", "space_group": "I4/mcm", "property": "Mössbauer parameters", "of": {"nucleus": "151Eu"}, "method": {"name": "r²SCAN", "program": "dft", "known_error": "In our tests its isomer shifts missed 26 measured ones by 1.3 mm/s on average, of a range of 14."}, "notes": ["The parameters are for atoms at rest. Velocities are for the γ ray of 21.54 keV. The coupling is eQVzz, for the ground level's tabulated quadrupole moment Q of +903 mb (Stone, IAEA, INDC(NDS)-0833, 2021). A site's number counts its element's sites in the structure's order.", "The isomer shift is against EuF₃, from the density at the nucleus by a straight line that is fitted to the measured shifts of 26 sites. It spreads the shifts of Eu(II) about half as widely again as they are measured. For Eu(III) it has held only in oxides and a fluoride. Beside Cl and Br, r²SCAN left that ion partly divalent, and its shift 4 mm/s too low. We haven't compared this nucleus's calculated couplings with measured ones.", "Spin–orbit coupling is left out, which can move the gradients at and beside Eu and Sn. In our tests it moved some heavy elements' by next to nothing, and Bi's in Bi₂Se₃ by over half.", "The gradients are those of the magnetic state, whose order, uneven filling of the orbitals or slight distortion can give a site a gradient or an asymmetry that the structure's symmetry forbids.", "In a metal, Eu that is really trivalent or of intermediate valence can come out too nearly divalent, with a shift that is several mm/s too low.", "The remaining notes are on the crystal's structure and ground state.", "r²SCAN can make the volume of a compound of divalent Eu 5% too small.", "r²SCAN can choose the wrong magnetic order in a metal."], "caution": "The crystal's structure or ground state is in some doubt; see the notes after the results.", "values": {"sites": {"Eu1": {"isomer_shift_mm_per_s": -8.2, "quadrupole_coupling_mm_per_s": 15.64, "Vzz_1e21_V_per_m2": 12.4, "asymmetry": 0, "Vzz_axis": "along c"}, "Eu2": {"isomer_shift_mm_per_s": -8.7, "quadrupole_coupling_mm_per_s": 7.0, "Vzz_1e21_V_per_m2": 5.57, "asymmetry": 0.45, "Vzz_axis": "at 73° to its shortest bond (to H)"}}, "mean_isomer_shift_mm_per_s": -8.6}, "structure": {"cell": {"a": 8.41, "c": 15.192}, "sites": [["Eu", "4c", 0, 0, 0], ["Eu", "16l", 0.1644, 0.6644, 0.1519], ["Sn", "4a", 0, 0, 0.25], ["Sn", "8h", 0.3766, 0.8766, 0], ["H", "4b", 0, 0.5, 0.25]], "relaxed_in": "r²SCAN", "starting_structure": "a calculated one from the Materials Project"}, "ground_state": {"method": "r²SCAN", "program": "dft", "energy_above_hull_meV_per_atom": 0, "magnetic_order": "antiferromagnetic"}, "notes_on_the_results": {"notes": ["No hyperfine field is given, since in our tests at Eu and Gd its contact part was 3 to 8 times the whole measured field.", "The remaining notes are on the crystal's structure and ground state.", "In its magnetic order, a distortion shifts atoms by up to 0.06 Å, which is averaged out in the structure that is given.", "r²SCAN puts europium's filled 4f states too high, which often closes a gap. In that functional the crystal's electrons nearly fill whole bands, so the real one may well be a semiconductor.", "Spin–orbit coupling takes the ground state's density of states at the Fermi level from 1.14 to 2.15 per eV per atom. So large a change may come from a sharp peak, and is then unreliable."]}, "run_times": {"this_property": ["r²SCAN single point with electric field gradients, 2 runs (36 atoms, spin-polarised): 2.3 min (75 k-points) and 3.1 min (100 k-points) on 16 vCPUs (AMD EPYC)."]}}